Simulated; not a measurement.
{"formula": "Au8Ga", "space_group": "Immm", "property": "Bader charges", "method": {"name": "r²SCAN, with Bader's analysis of the density", "program": "our DFT code", "known_error": "In our tests on over 100 crystals, our DFT code's and VASP's mean charges of an element differed by 0.01 e in the median, and by about 0.3 e at most, in perchlorates, where our DFT code's match a calculation with all the electrons."}, "notes": ["Sites are numbered by element in the order of the structure's list, and are given only where an element's atoms differ by 0.05 e or more.", "A Bader charge is not an oxidation state: in a salt it's usually smaller, and in an alloy it also counts how the atoms share the space.", "Our own script averages the atoms' charges, and gives any maximum of the density on a bond between two like atoms of a non-metal or metalloid to those atoms.", "Electrons between the atoms, as in an electride, count as an atom's unless the density has a maximum there.", "The values leave out spin–orbit coupling."], "values": {"mean_charges_e": {"Au": -0.09, "Ga": 0.75}, "charges_of_unlike_sites_e": {"Au1": -0.07, "Au2": -0.06, "Au3": -0.12}, "mean_basin_volumes_Å3": {"Au": 17.9, "Ga": 12.7}}, "structure": {"cell": {"a": 4.083, "b": 8.696, "c": 8.794}, "sites": [["Au", "4g", 0, 0.3302, 0], ["Au", "4i", 0, 0, 0.3311], ["Au", "8l", 0, 0.3367, 0.3369], ["Ga", "2a", 0, 0, 0]], "relaxed_in": "r²SCAN", "starting_structure": "a calculated one from the Alexandria database"}, "ground_state": {"method": "r²SCAN", "program": "our DFT code", "energy_above_hull_meV_per_atom": 35, "magnetic_order": "none"}, "notes_on_the_results": {"notes": ["The remaining notes are on the crystal's structure and ground state.", "The crystal's relaxation began in space group C2/m with 9 atoms in the primitive cell, and ended within 0.03 Å of the higher symmetry of space group Immm."]}, "run_times": {"this_property": ["Our DFT code, r²SCAN single point with Bader charges (9 atoms, 576 k-points): 16 s on 16 vCPUs (AMD EPYC)."]}}